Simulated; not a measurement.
{"formula": "HoTe3", "space_group": "Cmcm", "property": "optical response and colour of a metal", "method": {"name": "r²SCAN+rVV10", "program": "our DFT code", "known_error": "In our tests on 21 metals, its reflectance near 633 nm missed the measured one by 4 percentage points in the median, but by 19 to 28 in copper, TiN and AuAl₂, and in an earlier test by 38 in VN."}, "notes": ["The spectrum is that of independent particles, without local fields or spin–orbit coupling. The free electrons' damping isn't calculated, but taken as 0.1 eV. The transitions between bands are smeared by 0.1 eV, and their lifetimes, which would smooth peaks and dips, are left out.", "The lowest plasmon is taken as the first energy at which ε₁ rises through zero with an ε₂ under 2, or under 5 if that zero is sharp. The strongest peak of energy loss can lie far higher. Over 8 eV ε₁ often grazes zero, so the plasmon can be many eV wide, and another zero could have counted. Its energy hasn't been tested against measurement.", "The remaining notes are on the crystal's structure and ground state.", "Ho is calculated as trivalent, with its 4f electrons held in the core, so their moment and levels are left out. Its PAW file is pslibrary's, regenerated with an added f projector that was set by agreement with VASP.", "The ground state's values with spin–orbit coupling are our DFT code's without it, plus the changes that VASP finds in r²SCAN, since our DFT code can't add it with our PAW files that hold 4f electrons in the core."], "values": {"unscreened_plasma_energy_of_free_electrons_eV": 5.99, "least_unscreened_plasma_energy_over_polarisations_eV": 0.63, "polarisation_of_plasmon_and_onset": "along c", "lowest_plasmon_eV": 16.78, "interband_onset_eV": null, "reflectance_percent": {"450 nm": 27, "550 nm": 48, "633 nm": 65, "650 nm": 65}, "permittivity_at_633_nm": {"ε1": -3.4, "ε2": 2.7}, "dip_in_reflectance": {"wavelength_nm": 460, "reflectance_percent": 26}, "interband_ε2": {"0.5 eV": 25, "0.75 eV": 32, "1 eV": 15, "1.25 eV": 7.1, "1.5 eV": 4.3, "2 eV": 2.2, "3 eV": 7.7, "5 eV": 11}, "plasmonic_quality_−ε1/ε2_at_633_nm": 1.3, "colour_CIELAB": {"L*": 75, "a*": 12, "b*": 25, "C*": 27}, "sunlight_absorbed_by_an_opaque_piece_percent": 42, "daylight_through_a_10_nm_film_percent": 57, "width_of_hyperbolic_range_eV": 1.98, "absorption_of_a_small_sphere_in_water_um2_per_um3": {"400 to 700 nm": 23, "700 to 1350 nm": 1.9}, "mean_interband_ε2_from_800_to_2500_nm": 17}, "structure": {"cell": {"a": 4.255, "b": 25.567, "c": 4.351}, "sites": [["Ho", "4c", 0, 0.1703, 0.25], ["Te", "4c", 0, 0.2941, 0.25], ["Te", "4c", 0, 0.5731, 0.25], ["Te", "4c", 0, 0.9267, 0.25]], "relaxed_in": "r²SCAN+rVV10", "starting_structure": "a measured one from the Crystallography Open Database"}, "ground_state": {"method": "r²SCAN+rVV10", "program": "our DFT code", "energy_above_hull_meV_per_atom": 0, "magnetic_order_without_4f_moments": "none"}, "notes_on_the_results": {"notes": ["A reflectance is a flat surface's at normal incidence, and the colour is that of its mirror reflection in daylight. They and ε are means over polarisations. The film is free-standing, and the sunlight is AM1.5G. The sphere is far smaller than the wavelength, and a value for a range is a mean over photon energy. The dip is the lowest clear local minimum from 390 to 750 nm, and its place is only rough.", "The crystal is so anisotropic that the film is calculated from the whole tensor of ε, and not from its mean. The film's value is the daylight that passes through flat grains which are much wider than the wavelength, averaged over all their orientations, for unpolarised light that falls face on. A single crystal 10 nm thick would pass 47 to 66%, depending on its orientation. A film whose grains are far smaller than its thickness would pass 56%, by Bruggeman's effective medium. We haven't tested either model of the grains against a measured film, and grains of a size between them can give a value outside both.", "The free electrons' plasma energy is 5.99 eV (7.2 along a, 0.6 along b and 7.5 along c). The plasmon is given for light polarised along c, where the crystal conducts best. That polarisation's ε₁ first rises through zero at 2.53 eV, but with an ε₂ of 4.8 that is too damped to count as a plasmon. With such a loss a zero counts only if its width is under a fifth of its energy, and this one's width is 1.11 eV. The lowest zero that is sharp, or has little loss, is the plasmon at 16.78 eV.", "Up to 8 eV, the mean ε₂ of the transitions between bands has local peaks of 32 at 0.7 eV and 13 at 4.7 eV. For light polarised along c, the ε₂ of the transitions between bands is already over 1 at 0.3 eV, the lowest energy that is looked at, so no onset is given. A clear window, in which it stays under 1 just above the plasmon, is looked for only where the plasmon lies under 5 eV.", "At 633 nm, by axis, ε is −9.6 + 3.3i along a, 9.6 + 1.5i along b and −10 + 3.3i along c. Depending on the polarisation, it reflects 83% along a, 27% along b and 84% along c, a contrast of 58 points by the unrounded values.", "Between 0.5 and 5 eV, a small sphere of it in water absorbs with its most prominent peak at 2.25 eV, where its cross-section for each volume is 53 μm² per μm³ and ε is −3.8 + 3.0i for the polarisation that absorbs most. The sphere's plasmon needs ε₁ near −3.5 and a small ε₂.", "From 0.3 eV, the lowest energy that is looked at, to 2.28 eV the crystal is hyperbolic: ε₁ is negative for one polarisation and positive for another, and in both larger in size than ε₂. The loss matters least at 1.60 eV, where ε is −20 + 5.9i along a, 8.9 + 1.9i along b and −21 + 5.7i along c. Its upper end is set by the negative ε₁, and just beyond it ε is −3.0 + 3.2i along c.", "Local fields would change ε most for light polarised perpendicular to its layers. The 4f electrons of Ho are held in the core, so every transition from or to them is missing."]}, "run_times": {"this_property": ["Our DFT code, r²SCAN+rVV10 single point with independent-particle optics (8 atoms, 240 k-points, 75 empty bands): 35 min on 4 vCPUs (AMD EPYC)."]}}